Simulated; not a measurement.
{"formula": "Y4Ru3Pd", "space_group": "P4/mmm", "property": "Mössbauer parameters", "of": {"nucleus": "99Ru"}, "method": {"name": "r²SCAN", "program": "dft", "known_error": "In our tests its isomer shifts missed 11 measured ones by 0.06 mm/s on average, of a range of 1.9."}, "notes": ["The parameters are for atoms at rest. Velocities are for the γ ray of 89.4 keV. The coupling is eQVzz, for the excited level's tabulated quadrupole moment Q of +231 mb (Stone, IAEA, INDC(NDS)-0833, 2021). A site's number counts its element's sites in the structure's order.", "The isomer shift is against Ru metal, from the density at the nucleus by a straight line that is fitted to the measured shifts of 11 sites. Four of those are complex ions, which we calculated in salts of our own choice. We haven't compared this nucleus's calculated couplings with measured ones."], "caution": "The crystal's structure or ground state is in some doubt; see the notes after the results.", "values": {"sites": {"Ru1": {"isomer_shift_mm_per_s": -0.19, "quadrupole_coupling_mm_per_s": 0.0, "Vzz_1e21_V_per_m2": -0.022, "asymmetry": 0, "Vzz_axis": "along c"}, "Ru2": {"isomer_shift_mm_per_s": -0.18, "quadrupole_coupling_mm_per_s": -0.28, "Vzz_1e21_V_per_m2": -3.61, "asymmetry": 0, "Vzz_axis": "along c"}, "Ru3": {"isomer_shift_mm_per_s": -0.15, "quadrupole_coupling_mm_per_s": 0.34, "Vzz_1e21_V_per_m2": 4.43, "asymmetry": 0, "Vzz_axis": "along c"}}, "mean_isomer_shift_mm_per_s": -0.17}, "structure": {"cell": {"a": 4.83, "c": 6.823}, "sites": [["Y", "4i", 0, 0.5, 0.2452], ["Ru", "1a", 0, 0, 0], ["Ru", "1b", 0, 0, 0.5], ["Ru", "1c", 0.5, 0.5, 0], ["Pd", "1d", 0.5, 0.5, 0.5]], "relaxed_in": "r²SCAN", "starting_structure": "a calculated one from the Alexandria database"}, "ground_state": {"method": "r²SCAN", "program": "dft", "energy_above_hull_meV_per_atom": 18, "magnetic_order": "none"}, "notes_on_the_results": {"notes": ["By Löwdin's projections, Ru1's d orbitals hold 7.55 electrons, and dxy + dx²−y² − (dxz + dyz)/2 − dz² is −0.02, with z along the axis of Vzz; Ru2's d orbitals hold 7.63 electrons, and dxy + dx²−y² − (dxz + dyz)/2 − dz² is +0.04, with z along the axis of Vzz; Ru3's d orbitals hold 7.59 electrons, and dxy + dx²−y² − (dxz + dyz)/2 − dz² is −0.04, with z along the axis of Vzz. These counts move charge from anions to cations, so they compare only between sites with like neighbours, and to about 0.03 electron. A positive imbalance makes Vzz more positive, but uneven p orbitals, which aren't counted, often outweigh it.", "The remaining notes are on the crystal's structure and ground state.", "Another structure of this formula, one built by analogy with a form of Y₄PdAg₃, in space group P4/mmm too but with its atoms arranged differently, lies 6 meV per atom below the crystal."]}, "run_times": {"this_property": ["r²SCAN single point with electric field gradients (8 atoms, 2,592 k-points): 16 s on 16 vCPUs (AMD EPYC).", "r²SCAN single point with electric field gradients (8 atoms, 1,210 k-points): 32 s on 4 vCPUs (AMD EPYC).", "r²SCAN single point (8 atoms, 500 k-points): 17 s on 4 vCPUs (AMD EPYC).", "Together these used 7.5 vCPU-minutes."]}}